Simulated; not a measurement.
{"formula": "CoNi2InC", "space_group": "P4/mmm", "property": "Bader charges", "method": {"name": "r²SCAN, with Bader's analysis of the density", "program": "our DFT code", "known_error": "In our tests on over 100 crystals, our DFT code's and VASP's mean charges of an element differed by 0.01 e in the median, and by about 0.3 e at most, in perchlorates, where our DFT code's match a calculation with all the electrons."}, "notes": ["A Bader charge is not an oxidation state: in a salt it's usually smaller, and in an alloy it also counts how the atoms share the space.", "Our own script averages the atoms' charges, and gives any maximum of the density on a bond between two like atoms of a non-metal or metalloid to those atoms.", "Electrons between the atoms, as in an electride, count as an atom's unless the density has a maximum there.", "The remaining notes are on the crystal's structure and ground state.", "r²SCAN puts the magnetic metals Cr, Fe and Co too low in energy beside many of their compounds, so one that has been made can seem unstable, most of all where that element is among its competing phases.", "r²SCAN can give a metal moments that are too large, or that the real one lacks, and can choose the wrong order."], "structure": {"cell": {"a": 3.857, "c": 3.796}, "sites": [["Co", "1a", 0, 0, 0], ["Ni", "2e", 0, 0.5, 0.5], ["In", "1c", 0.5, 0.5, 0], ["C", "1b", 0, 0, 0.5]], "relaxed_in": "r²SCAN", "starting_structure": "a calculated one from the Alexandria database"}, "values": {"mean_charges_e": {"Co": 0.29, "Ni": 0.16, "In": 0.53, "C": -1.14}, "mean_basin_volumes_Å3": {"Co": 10.8, "Ni": 10.9, "In": 15.5, "C": 8.4}}, "ground_state": {"method": "r²SCAN", "program": "our DFT code", "energy_above_hull_meV_per_atom": 98, "magnetic_order": "ferromagnetic"}, "run_times": {"this_property": ["Our DFT code, r²SCAN single point with Bader charges (5 atoms, 1,458 k-points, spin-polarised): 50 s on 4 vCPUs (AMD EPYC)."]}}